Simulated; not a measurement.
{"formula": "BaAg2SiTeS3", "space_group": "P1", "property": "band gap under pressure", "method": {"name": "r²SCAN+rVV10, from cells of slightly less and more volume with the shape and atoms relaxed, at 0 K", "program": "dft", "known_error": "In our tests of r²SCAN on nine mostly stiff crystals without moments, the gap's dE/d ln V was on average 1.0 eV from the measured one and its dE/dP 7 meV per GPa, though a soft crystal's error per GPa can be many times that."}, "notes": ["The slopes leave out spin–orbit coupling, which can change them.", "The remaining notes are on the crystal's structure and ground state.", "r²SCAN+rVV10 puts Cu's and Ag's filled d levels too high, so such a compound's gap is typically 0.6 to 1.1 eV too narrow, and can close."], "values": {"gap_slope_with_pressure_meV_per_GPa": -61.0, "gap_slope_with_log_volume_eV": 2.14, "least_direct_gap_slope_with_log_volume_eV": 2.25, "hydrostatic_bulk_modulus_GPa": 35.1}, "structure": {"cell": {"a": 6.294, "b": 6.235, "c": 6.423, "alpha": 113.77, "beta": 112.93, "gamma": 98.47}, "sites": [["Ag", "1a", 0, 0, 0], ["Ag", "1a", 0.3609, 0.412, 0.0273], ["Ba", "1a", 0.6684, 0.2293, 0.5487], ["Si", "1a", 0.117, 0.6631, 0.4705], ["Te", "1a", 0.4924, 0.0067, 0.8946], ["S", "1a", 0.1164, 0.6664, 0.1397], ["S", "1a", 0.1537, 0.3329, 0.4772], ["S", "1a", 0.8033, 0.7265, 0.4958]], "relaxed_in": "r²SCAN+rVV10", "starting_structure": "a calculated one from the Open Quantum Materials Database"}, "ground_state": {"method": "r²SCAN+rVV10", "program": "dft", "energy_above_hull_meV_per_atom": 85, "band_gap_eV": 1.23, "band_gap_with_spin_orbit_eV": 1.22, "magnetic_order": "none"}, "notes_on_the_results": {"notes": ["With 2% less and more volume (steps of 0.02 in ln V), and the shape and atoms relaxed, the pressure changes by +0.74 and −0.66 GPa, which is a bulk modulus of 35.1 GPa. Each 1% of volume changes a by 0.22%, b by 0.48% and c by 0.36%, and the angles too.", "The r²SCAN+rVV10 gap changes by −41 meV when squeezed and by +44 meV when stretched, so dE/d ln V is 2.14 eV and dE/dP is −61.0 meV per GPa.", "The least direct gap changes by −41 meV when squeezed and by +49 meV when stretched, so its dE/d ln V is 2.25 eV and its dE/dP is −64.1 meV per GPa."]}, "run_times": {"this_property": ["r²SCAN+rVV10 relaxation in a fixed cell, 11 runs (8 atoms, 6×6×6 k-mesh): from 19 s (4 steps) to 50 s (6 steps) on 16 vCPUs, summing to 5.8 min.", "r²SCAN+rVV10 single point with band energies, 3 runs (8 atoms, 4×4×4 k-mesh): from 12 s (bands at 106 k-points) to 16 s (bands at 96 k-points) on 16 vCPUs (Intel Xeon), summing to 40 s.", "Together these used 1.7 vCPU-hours."]}}